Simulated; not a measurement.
{"formula": "Ca2Mn2O7", "space_group": "P-1", "property": "effective masses", "method": {"name": "r²SCAN+U without spin–orbit coupling or phonons, as the bare bands' conductivity masses, averaged over each edge's carriers at 300 K", "program": "The DFT code and BoltzTraP2 26.3.1"}, "notes": ["A carrier's mass is the harmonic mean over directions.", "The distance to the next band is the least at one k-point, among the states within 0.1 eV of the edge.", "The moments are held in their order, which a real crystal may have lost at 300 K. Another order, even of nearly the same energy, can halve or double a heavy mass.", "Values are capped at 50 mₑ. A heavier mass is only rough, and the interpolation's noise can make it far too light.", "These masses can depend strongly on the U, and with the same U two codes differed by a quarter in one of our tests. Real carriers in such a crystal may hop as small polarons, which are left out.", "Coordinates of k are in the reciprocal axes of the conventional cell.", "The remaining notes are on the crystal's structure and ground state.", "In our tests on oxides, the gap in r²SCAN with a U missed measured ones by 0.5 eV on average, and was about as often too wide as too narrow.", "r²SCAN+U can choose the wrong magnetic order, or give one to a crystal that really has none."], "caution": "Some of these results are doubtful; see the notes after them.", "structure": {"cell": {"a": 6.619, "b": 6.881, "c": 6.911, "alpha": 87.23, "beta": 63.37, "gamma": 84.01}, "sites": [["Ca", "2i", 0.2286, 0.4329, 0.23], ["Ca", "2i", 0.2464, 0.8479, 0.8325], ["Mn", "2i", 0.2284, 0.9355, 0.3568], ["Mn", "2i", 0.3034, 0.3406, 0.7352], ["O", "2i", 0.0384, 0.9121, 0.6318], ["O", "2i", 0.1463, 0.1951, 0.9372], ["O", "2i", 0.1619, 0.4459, 0.6029], ["O", "2i", 0.2447, 0.7753, 0.179], ["O", "2i", 0.3743, 0.5157, 0.8533], ["O", "2i", 0.3833, 0.1227, 0.2482], ["O", "2i", 0.4536, 0.7985, 0.4336]], "relaxed_in": "r²SCAN+U (U = 1.7 eV on Mn)", "starting_structure": "a guess, made by putting other elements into another crystal's structure, and relaxing or resizing it with learned potentials"}, "values": {"electron_mass_mₑ": 11, "electron_masses_by_direction_mₑ": {"at 17° from the normal to the bc plane": 5.4, "at 16° from c": 14, "normal to the ac plane": "over 50"}, "electron_density_of_states_mass_mₑ": 11, "effective_density_of_conduction_states_at_300_K_per_cm3": 9.2e+20, "conduction_bottom_at": "zone-boundary point k = (0, 0.5, 0)", "distance_to_the_next_conduction_band_of_its_spin_eV": 0.22, "hole_mass_mₑ": 20, "hole_masses_by_direction_mₑ": {"normal to the ac plane": 8.3, "at 7° from a": "over 50", "at 7° from the normal to the ab plane": "over 50"}, "hole_density_of_states_mass_mₑ": 16, "effective_density_of_valence_states_at_300_K_per_cm3": 1.6e+21, "valence_top_at": "zone-boundary point k = (0.5, 0.5, 0.5)", "distance_to_the_next_valence_band_of_its_spin_eV": 0.2}, "ground_state": {"method": "r²SCAN+U", "program": "dft", "energy_above_hull_meV_per_atom": 104, "magnetic_order": "antiferromagnetic", "kind_of_order_is_decided_in_this_method": false}, "notes_on_the_results": {"notes": ["Electrons, whose edge lies at the zone-boundary point k = (0, 0.5, 0): 5.43 mₑ at 17° from the normal to the bc plane, 14.2 at 16° from c and 62 normal to the ac plane, with a harmonic mean of 11.1. Their density-of-states mass, with all bands and valleys, is 11.1 mₑ. At the edge's own wavevector, the next band of its spin lies 0.40 eV higher. Among the states within 0.1 eV of the edge, that vertical distance falls to about 0.22 eV.", "Holes, whose edge lies at the zone-boundary point k = (0.5, 0.5, 0.5): 8.29 mₑ normal to the ac plane, 55 at 7° from a and 91 at 7° from the normal to the ab plane, with a harmonic mean of 20.0. Their density-of-states mass, with all bands and valleys, is 15.7 mₑ. At the edge's own wavevector, the next band of its spin lies 0.25 eV lower. Among the states within 0.1 eV of the edge, that vertical distance falls to about 0.20 eV.", "The gap of these bands, 1.69 eV, is well under HSE06's, 3.09, but HSE06 can overstate the gaps of such compounds, so either may be the nearer.", "The remaining notes are on the crystal's structure and ground state.", "The magnetic order is undecided, since the lowest states are too close to rank with confidence.", "The gap depends on the order: in r²SCAN+U and on the same k-points, another state, with a net moment of 4.0 μB per formula unit, has a gap that is 0.38 eV narrower."], "on_the_method": {"known_error": "We have no test on magnets or on bands as narrow as its electrons' and holes', whose masses depend strongly on the functional and the U, and whose real carriers often hop as small polarons."}}, "run_times": {"this_property": ["r²SCAN+U single point with band energies, 5 runs (22 atoms, 180 k-points, spin-polarised): from 52 s (bands at 1 k-point) to 2.5 min (bands at 320 k-points) on 16 vCPUs (AMD EPYC), summing to 9.8 min.", "BoltzTraP2, band interpolation and Boltzmann transport (22 atoms, 10 bands, 354 irreducible k-points): 5 s on 4 vCPUs (AMD EPYC).", "Together these used 2.6 vCPU-hours."]}}